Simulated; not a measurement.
{"material": "amorphous SiO₂/largely crystalline HfO₂ with an oxide layer of 50% Al and 50% Eu", "family": "dipole layers between amorphous silica and largely crystalline hafnia", "design": {"dopant": "Eu", "codopant": "Al", "share": 50}, "added_cations_1e14_per_cm2": {"Al": 3.63, "Eu": 3.63}, "method": "Learned potentials made this structure. NEP89 quenched the two films, and PET-MAD relaxed them, and then, with every mass set to 25 u, melted the middle of the stack at 5000 K, held it at 3200 K for 4.5 ps, cooled it to 1400 K in 9 ps and then to 100 K, and relaxed it. r²SCAN in VASP at 420 eV (PAW, Γ point, dipole correction) then relaxed it for up to 12 steps, towards 0.12 eV/Å. Atoms tagged 0 stayed where the potentials put them, and those tagged 2 moved as one body. A threshold shift is the vacuum step of a blank, which is the same stack with a layer of HfO₂, less this stack's. The learned potential is poor for open 4f shells, so it melted Y in place of Eu, and only the DFT relaxation tells the two apart. There Eu is trivalent, with its 4f electrons held in the core, so their levels are left out of the gap. Our DFT code has no PAW file of Eu, Gd or Yb with 4f in the core, so VASP calculated these cells. The undoped ones are our DFT code's.", "check_against_measurements": "This method missed its check: for six elements, differences between mean shifts were 0.32 V off, where 0.25 was allowed and predicting no change gives 0.44. That supports a large change's direction, and not its size. The other quantities are unchecked. Measured with Al alone, in other stacks: +40 mV for each 10¹⁴/cm² (Suarez-Segovia et al., IEEE Electron Device Letters), and +0.12 V for 0.56 nm of its oxide (Zheng et al., IEEE Transactions on Electron Devices, 2022). No measured shift was compared for Eu.", "limits": "There is no silicon channel, gate metal or fixed charge, and the layer was put at the interface by hand. The potentials have no explicit long-range electrostatics. PET-MAD's energies favour large dipoles more than r²SCAN's do, so it probably exaggerates differences between layers. The slab's free faces can set its gap. The melt's height is fixed by an assumed volume for each oxide, which the added thickness mostly repeats.", "note": "This is one small glass. Its step scatters from glass to glass by 0.6 to 1.2 V, depending on the layer, so only the mean of many is a prediction. A state's shares are of its weight inside VASP's PAW spheres, and another division would give other shares.", "zero_of_the_shifts": "The blank only adds HfO₂ to HfO₂, which should shift nothing, yet its vacuum step lies 0.26 ± 0.05 V from that of the stack with no layer, for an unknown cause. So the zero of these shifts is unsure by about that much, and those from the blank were mostly more negative than the measured ones. This layer's mean shift is negative from the blank and positive from the stack with no layer, so the calculation doesn't show which way it moves a threshold.", "threshold_shift_of_all_cells_V": {"mean": -0.202, "standard_error": 0.072, "cells": 128, "mean_from_the_stack_with_no_layer": 0.062}, "r2SCAN": {"vacuum_step_hafnia_less_silica_eV": -0.913, "slab_gap_eV": 4.419, "highest_filled_state_shares": {"O": 0.91, "Si": 0.0, "Hf": 0.07, "Al": 0.0, "Eu": 0.02}, "lowest_empty_state_shares": {"O": 0.14, "Si": 0.0, "Hf": 0.85, "Al": 0.0, "Eu": 0.01}, "threshold_shift_V": -0.679, "largest_force_left_eV_per_angstrom": 0.138, "dopants": {"Al": {"effective_coordination_number": 3.99, "oxygen_bond_angstrom": 1.783, "share_of_its_oxygens_on_Si": 0.21, "share_of_its_oxygens_on_Hf": 0.57}, "Eu": {"effective_coordination_number": 5.58, "oxygen_bond_angstrom": 2.349, "share_of_its_oxygens_on_Si": 0.18, "share_of_its_oxygens_on_Hf": 0.68}}, "Si_O_Si_bridges": 46, "oxygens_on_one_Si": 4, "O_O_bonds": 0}, "structure_from_the_learned_potentials": {"cell_angstrom": [10.5, 10.5, 29.0], "elements": "O O O Si O O Si O O Si Si Si O O Si Si O Si O Si O Si Si Si O O Si O Si O O O Si Si O O Si O O Si O O Si O O O O O O O O O O Si O Si Si O O Si O O O O O O O O Si O O O O O O O Hf Hf Hf Hf Hf Hf O Hf O Hf O O O O Hf O Hf O O O Hf O O Hf O O O O O O Hf Hf O O O O Hf Hf O O O O O O O O O O Hf O O O O O Hf Hf Hf Hf O Hf O Hf O O O O O Hf Al O O Eu Al Eu O O O Eu O O O Al O Eu O O Al O", "tags": "10010000100000111011110111110010001010000100001011110011000110000111010121122221211111121222112222112211111121212121211121222121221122221212122111111111111111111111", "positions_angstrom": [[1.641, 10.11, 12.989], [1.394, 6.51, 7.586], [8.62, 4.161, 5.328], [0.615, 6.638, 11.242], [8.257, 10.079, 8.868], [5.277, 7.773, 5.8], [3.845, 8.242, 6.368], [9.301, 0.424, 6.766], [4.705, 8.4, 10.23], [4.896, 7.31, 9.079], [1.675, 0.043, 8.954], [8.517, 4.153, 8.456], [9.757, 8.275, 7.5], [2.667, 0.768, 7.917], [7.858, 10.275, 10.446], [7.118, 2.498, 11.209], [5.737, 2.36, 12.107], [6.628, 7.547, 6.654], [4.51, 5.971, 9.956], [2.711, 0.215, 11.981], [4.104, 1.998, 10.089], [7.711, 7.978, 12.46], [4.367, 3.67, 6.371], [5.315, 9.276, 11.4], [8.404, 9.052, 11.379], [0.936, 1.878, 17.859], [8.552, 5.165, 11.341], [0.452, 7.807, 12.368], [2.022, 5.938, 6.203], [6.277, 7.185, 8.221], [6.238, 10.322, 10.591], [3.202, 4.806, 6.236], [3.911, 0.792, 6.906], [8.727, 9.536, 7.417], [6.524, 2.73, 9.692], [3.847, 7.892, 7.972], [1.035, 8.715, 13.583], [3.892, 2.138, 5.948], [4.679, 3.568, 7.96], [0.535, 7.675, 8.306], [0.061, 2.708, 6.497], [7.941, 3.744, 11.892], [7.195, 4.681, 5.998], [7.486, 8.92, 6.586], [1.434, 8.998, 8.55], [0.747, 5.16, 5.486], [10.466, 9.36, 14.622], [3.81, 9.864, 6.125], [0.112, 7.151, 9.788], [8.176, 1.248, 11.115], [6.143, 8.442, 12.486], [3.059, 1.754, 12.491], [7.202, 4.192, 7.536], [10.064, 4.243, 6.148], [7.755, 6.47, 11.83], [3.686, 5.669, 11.364], [5.148, 2.332, 8.889], [7.341, 6.294, 5.937], [0.371, 0.977, 8.753], [4.196, 2.582, 11.601], [2.146, 0.112, 10.491], [2.702, 7.331, 5.614], [9.688, 4.899, 7.599], [8.979, 2.593, 8.573], [5.714, 4.137, 5.52], [2.162, 6.202, 11.158], [3.613, 4.056, 11.523], [8.33, 5.028, 9.76], [9.943, 1.676, 7.621], [4.274, 6.102, 12.796], [5.21, 1.019, 7.902], [4.109, 9.958, 12.204], [9.989, 0.892, 23.672], [8.111, 1.572, 18.241], [10.025, 1.951, 19.913], [1.24, 3.285, 21.656], [2.992, 4.702, 22.137], [1.24, 2.039, 23.244], [8.245, 7.284, 23.247], [9.946, 5.709, 17.872], [6.492, 4.703, 22.136], [8.398, 3.185, 19.532], [6.485, 1.397, 16.03], [8.11, 8.121, 19.582], [8.319, 9.447, 18.098], [2.79, 0.754, 17.788], [6.445, 7.156, 19.779], [8.251, 8.534, 21.664], [5.512, 1.619, 18.713], [1.241, 5.813, 21.857], [9.992, 9.948, 22.15], [1.243, 8.534, 21.664], [1.203, 3.18, 19.465], [10.104, 7.25, 19.187], [9.996, 8.58, 23.626], [2.991, 8.582, 23.62], [8.241, 2.037, 23.242], [2.989, 3.335, 23.612], [10.139, 5.388, 11.665], [6.203, 5.724, 17.16], [9.99, 3.333, 23.617], [4.74, 0.564, 21.853], [10.025, 9.668, 20.078], [4.806, 7.157, 17.885], [6.427, 9.703, 19.837], [5.141, 6.243, 15.496], [4.762, 8.45, 19.539], [3.094, 5.808, 18.34], [4.743, 5.817, 21.849], [10.401, 6.526, 16.092], [6.489, 3.334, 23.608], [2.955, 4.471, 20.014], [2.989, 9.95, 22.146], [6.504, 0.142, 17.703], [2.996, 6.14, 23.665], [6.581, 4.07, 19.943], [8.243, 0.56, 21.858], [9.946, 4.54, 19.96], [3.004, 9.706, 20.039], [1.187, 9.804, 18.066], [2.991, 0.894, 23.668], [2.916, 2.013, 19.428], [1.239, 0.562, 21.859], [4.738, 3.29, 21.653], [6.49, 9.951, 22.145], [2.101, 0.524, 15.78], [6.493, 6.14, 23.664], [2.903, 7.213, 19.701], [8.247, 3.285, 21.656], [8.244, 5.813, 21.853], [9.934, 0.464, 18.474], [4.709, 3.149, 19.535], [4.739, 2.04, 23.238], [4.744, 7.286, 23.243], [9.992, 6.138, 23.669], [9.992, 4.7, 22.141], [4.384, 9.812, 17.776], [1.243, 7.285, 23.248], [4.694, 4.573, 18.03], [6.494, 8.582, 23.617], [2.473, 7.101, 16.916], [4.742, 8.539, 21.661], [6.488, 0.894, 23.666], [1.299, 8.529, 19.598], [5.332, 2.769, 15.939], [9.464, 0.355, 16.4], [8.231, 7.967, 13.946], [8.52, 2.45, 16.121], [4.156, 5.256, 14.342], [4.356, 8.312, 16.041], [4.495, 3.518, 14.536], [6.433, 9.057, 16.297], [6.637, 3.974, 16.278], [8.64, 8.489, 15.932], [2.116, 7.848, 14.424], [8.014, 6.652, 17.504], [1.312, 4.768, 18.014], [1.581, 6.536, 15.52], [2.42, 5.081, 14.924], [2.338, 2.722, 15.009], [0.111, 2.176, 14.886], [3.765, 2.24, 16.676], [0.375, 0.472, 15.339], [8.963, 3.966, 17.673]]}, "structure_after_r2SCAN": {"cell_angstrom": [10.5, 10.5, 29.0], "elements": "O O O Si O O Si O O Si Si Si O O Si Si O Si O Si O Si Si Si O O Si O Si O O O Si Si O O Si O O Si O O Si O O O O O O O O O O Si O Si Si O O Si O O O O O O O O Si O O O O O O O Hf Hf Hf Hf Hf Hf O Hf O Hf O O O O Hf O Hf O O O Hf O O Hf O O O O O O Hf Hf O O O O Hf Hf O O O O O O O O O O Hf O O O O O Hf Hf Hf Hf O Hf O Hf O O O O O Hf Al O O Eu Al Eu O O O Eu O O O Al O Eu O O Al O", "tags": "10010000100000111011110111110010001010000100001011110011000110000111010121122221211111121222112222112211111121212121211121222121221122221212122111111111111111111111", "positions_angstrom": [[1.597, 10.242, 12.896], [1.394, 6.51, 7.586], [8.62, 4.161, 5.328], [0.582, 6.652, 11.216], [8.257, 10.079, 8.868], [5.277, 7.773, 5.8], [3.845, 8.242, 6.368], [9.301, 0.424, 6.766], [4.733, 8.363, 10.265], [4.896, 7.31, 9.079], [1.675, 0.043, 8.954], [8.517, 4.153, 8.456], [9.757, 8.275, 7.5], [2.667, 0.768, 7.917], [7.838, 10.265, 10.432], [7.133, 2.486, 11.195], [5.765, 2.344, 12.102], [6.628, 7.547, 6.654], [4.452, 5.959, 9.875], [2.731, 0.299, 11.947], [4.114, 2.033, 10.097], [7.673, 7.954, 12.414], [4.367, 3.67, 6.371], [5.305, 9.294, 11.413], [8.363, 9.011, 11.323], [1.008, 2.13, 17.587], [8.499, 5.189, 11.335], [0.486, 7.894, 12.256], [2.022, 5.938, 6.203], [6.277, 7.185, 8.221], [6.216, 10.329, 10.572], [3.202, 4.806, 6.236], [3.911, 0.792, 6.906], [8.727, 9.536, 7.417], [6.537, 2.72, 9.679], [3.847, 7.892, 7.972], [1.047, 8.819, 13.458], [3.892, 2.138, 5.948], [4.679, 3.568, 7.96], [0.535, 7.675, 8.306], [0.061, 2.708, 6.497], [7.945, 3.742, 11.872], [7.195, 4.681, 5.998], [7.486, 8.92, 6.586], [1.434, 8.998, 8.55], [0.747, 5.16, 5.486], [10.485, 9.467, 14.492], [3.81, 9.864, 6.125], [0.072, 7.13, 9.757], [8.175, 1.226, 11.116], [6.14, 8.521, 12.54], [3.092, 1.816, 12.477], [7.202, 4.192, 7.536], [10.064, 4.243, 6.148], [7.607, 6.458, 11.752], [3.654, 5.703, 11.297], [5.148, 2.332, 8.889], [7.341, 6.294, 5.937], [0.371, 0.977, 8.753], [4.236, 2.631, 11.607], [2.194, 0.146, 10.457], [2.702, 7.331, 5.614], [9.688, 4.899, 7.599], [8.979, 2.593, 8.573], [5.714, 4.137, 5.52], [2.1, 6.137, 11.102], [3.672, 4.103, 11.524], [8.337, 5.028, 9.752], [9.943, 1.676, 7.621], [4.258, 6.256, 12.671], [5.21, 1.019, 7.902], [4.094, 9.987, 12.197], [10.018, 1.161, 23.363], [8.155, 1.809, 17.981], [10.062, 2.232, 19.621], [1.269, 3.554, 21.347], [3.021, 4.971, 21.828], [1.269, 2.308, 22.934], [8.274, 7.553, 22.938], [9.98, 5.92, 17.687], [6.521, 4.972, 21.827], [8.417, 3.429, 19.23], [6.531, 1.607, 15.8], [8.123, 8.333, 19.315], [8.355, 9.712, 17.9], [2.833, 0.92, 17.634], [6.438, 7.404, 19.512], [8.28, 8.802, 21.355], [5.6, 1.867, 18.505], [1.27, 6.082, 21.547], [10.022, 10.217, 21.841], [1.272, 8.803, 21.354], [1.246, 3.425, 19.182], [10.154, 7.511, 18.944], [10.025, 8.85, 23.317], [3.02, 8.851, 23.311], [8.27, 2.306, 22.933], [3.018, 3.604, 23.303], [10.06, 5.47, 11.716], [6.224, 5.932, 17.021], [10.019, 3.602, 23.308], [4.769, 0.833, 21.544], [10.091, 9.939, 19.803], [4.803, 7.372, 17.648], [6.461, 9.93, 19.578], [5.228, 6.455, 15.321], [4.784, 8.696, 19.261], [3.118, 6.079, 18.133], [4.772, 6.086, 21.54], [10.425, 6.701, 15.896], [6.518, 3.603, 23.298], [2.986, 4.731, 19.742], [3.018, 10.22, 21.837], [6.564, 0.38, 17.481], [3.025, 6.409, 23.356], [6.615, 4.363, 19.606], [8.272, 0.829, 21.548], [9.959, 4.807, 19.672], [3.012, 10.01, 19.7], [1.191, 10.05, 17.804], [3.02, 1.163, 23.359], [2.955, 2.278, 19.176], [1.268, 0.831, 21.55], [4.767, 3.559, 21.344], [6.52, 10.22, 21.836], [2.166, 0.658, 15.604], [6.522, 6.409, 23.355], [2.955, 7.483, 19.501], [8.276, 3.554, 21.346], [8.273, 6.082, 21.544], [9.975, 0.724, 18.223], [4.735, 3.388, 19.251], [4.768, 2.309, 22.928], [4.773, 7.555, 22.934], [10.021, 6.407, 23.36], [10.022, 4.969, 21.832], [4.469, 10.045, 17.547], [1.272, 7.554, 22.939], [4.662, 4.801, 17.759], [6.523, 8.851, 23.308], [2.399, 7.433, 16.823], [4.771, 8.808, 21.352], [6.518, 1.162, 23.357], [1.322, 8.755, 19.303], [5.38, 2.971, 15.773], [9.528, 0.564, 16.176], [8.309, 7.877, 13.839], [8.589, 2.679, 15.8], [4.223, 5.448, 14.235], [4.402, 8.583, 15.745], [4.558, 3.716, 14.367], [6.498, 9.31, 16.077], [6.65, 4.198, 16.14], [8.708, 8.647, 15.796], [2.176, 8.0, 14.266], [8.052, 6.867, 17.402], [1.354, 5.012, 17.773], [1.62, 6.747, 15.418], [2.522, 5.318, 14.89], [2.352, 2.921, 14.901], [0.173, 2.284, 14.586], [3.846, 2.385, 16.518], [0.452, 0.608, 15.126], [9.028, 4.19, 17.405]]}, "run_times": ["melt and quench of 2 cells with the learned potential PET-MAD, 64 runs (164 atoms): 2,429 to 6,359 s each on 4 vCPUs (AMD EPYC, Intel Xeon).", "r²SCAN relaxation in VASP, 128 runs (164 atoms): 1,006 to 4,947 s each on 16 vCPUs (AMD EPYC, Intel Xeon).", "HSE06 single point in VASP, 4 runs (164 atoms): 1,212 to 1,855 s each on 16 vCPUs (AMD EPYC)."]}